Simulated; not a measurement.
{"formula": "InSn4As5", "space_group": "R3m", "property": "electric field gradients and quadrupole couplings", "method": {"name": "r²SCAN+rVV10", "program": "dft", "known_error": "In our tests on 74 crystals, 83 quadrupole couplings of various elements lay typically 10% from the measured ones, and within 25% four times in five, though small ones can be far off."}, "notes": ["The gradients are for atoms at rest. Vzz is the tensor's principal value of largest size. A coupling is the size of eQVzz/h, for the isotope's tabulated quadrupole moment Q (Stone, IAEA, INDC(NDS)-0833, 2021). A site's number counts its element's sites in the structure's order.", "Spin–orbit coupling is left out, which can move the gradients at and beside In and Sn. In our tests it moved some heavy elements' by next to nothing, and Bi's in Bi₂Se₃ by over half."], "caution": "The crystal's structure or ground state is in some doubt; see the notes after the results.", "structure": {"cell": {"a": 4.119, "c": 65.685}, "sites": [["In", "3a", 0, 0, 0], ["Sn", "3a", 0, 0, 0.1947], ["Sn", "3a", 0, 0, 0.3887], ["Sn", "3a", 0, 0, 0.6074], ["Sn", "3a", 0, 0, 0.8017], ["As", "3a", 0, 0, 0.155], ["As", "3a", 0, 0, 0.3492], ["As", "3a", 0, 0, 0.546], ["As", "3a", 0, 0, 0.7399], ["As", "3a", 0, 0, 0.9606]], "relaxed_in": "r²SCAN+rVV10", "starting_structure": "a calculated one from the Alexandria database"}, "values": {"sites": {"In": {"Vzz_1e21_V_per_m2": -4.49, "asymmetry": 0.0, "isotope": "115In", "quadrupole_coupling_size_MHz": 83.8, "highest_NQR_line_MHz": 14.0}, "Sn1": {"Vzz_1e21_V_per_m2": 1.21, "asymmetry": 0.0}, "Sn2": {"Vzz_1e21_V_per_m2": 0.72, "asymmetry": 0.0}, "Sn3": {"Vzz_1e21_V_per_m2": -12.6, "asymmetry": 0.0}, "Sn4": {"Vzz_1e21_V_per_m2": -12.6, "asymmetry": 0.0}, "As1": {"Vzz_1e21_V_per_m2": 9.12, "asymmetry": 0.0, "Vzz_axis": "along c (towards a neighbouring Sn)", "isotope": "75As", "quadrupole_coupling_size_MHz": 68.6, "highest_NQR_line_MHz": 34.3}, "As2": {"Vzz_1e21_V_per_m2": 13.4, "asymmetry": 0.0, "Vzz_axis": "along c (towards a neighbouring Sn)", "isotope": "75As", "quadrupole_coupling_size_MHz": 101, "highest_NQR_line_MHz": 50.5}, "As3": {"Vzz_1e21_V_per_m2": -7.72, "asymmetry": 0.0, "Vzz_axis": "along c", "isotope": "75As", "quadrupole_coupling_size_MHz": 58.0, "highest_NQR_line_MHz": 29.0}, "As4": {"Vzz_1e21_V_per_m2": -8.63, "asymmetry": 0.0, "Vzz_axis": "along c", "isotope": "75As", "quadrupole_coupling_size_MHz": 64.9, "highest_NQR_line_MHz": 32.4}, "As5": {"Vzz_1e21_V_per_m2": 7.95, "asymmetry": 0.0, "Vzz_axis": "along c (towards a neighbouring In)", "isotope": "75As", "quadrupole_coupling_size_MHz": 59.8, "highest_NQR_line_MHz": 29.9}}}, "ground_state": {"method": "r²SCAN+rVV10", "program": "dft", "energy_above_hull_meV_per_atom": 106, "magnetic_order": "none"}, "notes_on_the_results": {"notes": ["By Löwdin's projections, As1's p orbital along the axis of Vzz holds 1.12 electrons, and the two across it 1.26 each on average; As2's p orbital along the axis of Vzz holds 1.14 electrons, and the two across it 1.31 each on average; As4's p orbital along the axis of Vzz holds 1.33 electrons, and the two across it 1.10 each on average. These counts move charge from anions to cations, so they compare only between sites with like neighbours, and to about 0.03 electron. In our tests such counts followed large changes of a gradient, but not always those of about 10%.", "The remaining notes are on the crystal's structure and ground state.", "In r²SCAN+rVV10, a gap as narrow as this crystal's is often half the real one, or less."]}, "run_times": {"this_property": ["r²SCAN+rVV10 single point with electric field gradients (10 atoms, 169 k-points): 46 s on 4 vCPUs (AMD EPYC).", "r²SCAN+rVV10 single point (10 atoms, 169 k-points): 53 s on 4 vCPUs (AMD EPYC).", "Together these used 6.6 vCPU-minutes."]}}